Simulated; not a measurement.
{"formula": "SrLa3In2", "space_group": "Pmm2", "property": "Bader charges", "method": {"name": "r²SCAN, with Bader's analysis of the density", "program": "our DFT code", "known_error": "In our tests on over 100 crystals, our DFT code's and VASP's mean charges of an element differed by 0.01 e in the median, and by about 0.3 e at most, in perchlorates, where our DFT code's match a calculation with all the electrons."}, "notes": ["Sites are numbered by element in the order of the structure's list, and are given only where an element's atoms differ by 0.05 e or more.", "A Bader charge is not an oxidation state: in a salt it's usually smaller, and in an alloy it also counts how the atoms share the space.", "Our own script averages the atoms' charges, and gives any maximum of the density on a bond between two like atoms of a non-metal or metalloid to those atoms.", "Electrons between the atoms, as in an electride, count as an atom's unless the density has a maximum there.", "The remaining notes are on the crystal's structure and ground state.", "The crystal's relaxation began in space group Pmc2_1 with 12 atoms in the primitive cell, and didn't keep that symmetry.", "r²SCAN can give a metal moments that are too large, or that the real one lacks, and can choose the wrong order."], "values": {"mean_charges_e": {"Sr": 1.13, "La": 0.94, "In": -1.98}, "charges_of_unlike_sites_e": {"La1": 1.04, "La2": 1.0, "La3": 1.04, "La4": 1.0, "La5": 0.79, "In1": -1.96, "In2": -1.9, "In3": -2.06, "In4": -2.0}, "mean_basin_volumes_Å3": {"Sr": 23.0, "La": 29.5, "In": 46.1}}, "structure": {"cell": {"a": 5.704, "b": 7.221, "c": 9.891}, "sites": [["Sr", "2g", 0, 0.2485, 0], ["La", "1a", 0, 0, 0.3382], ["La", "1b", 0, 0.5, 0.6655], ["La", "1c", 0.5, 0, 0.8219], ["La", "1d", 0.5, 0.5, 0.1621], ["La", "2h", 0.5, 0.2724, 0.494], ["In", "1a", 0, 0, 0.665], ["In", "1b", 0, 0.5, 0.3316], ["In", "1c", 0.5, 0, 0.1634], ["In", "1d", 0.5, 0.5, 0.829]], "relaxed_in": "r²SCAN", "starting_structure": "a calculated one from the Alexandria database"}, "ground_state": {"method": "r²SCAN", "program": "our DFT code", "energy_above_hull_meV_per_atom": 4, "magnetic_order": "ferromagnetic"}, "run_times": {"this_property": ["Our DFT code, r²SCAN single point with Bader charges (24 atoms, 112 k-points, spin-polarised): 5.1 min on 16 vCPUs (AMD EPYC)."]}}